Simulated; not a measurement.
{"formula": "Co3Pd5", "space_group": "P4/mmm", "property": "magnetic ground state among collinear orders", "method": {"name": "r²SCAN", "program": "dft", "known_error": "On metals of V to Ni other than oxides and halides in our tests, it told rightly whether a magnet has a net moment or is an antiferromagnet in 82 of 96, made strong magnets' net moments 14% too large on average, and gave moments to 13 of 22 that have no magnetic order. Its competing phases and elements may have used one too. Put on one zero, their energies agreed within 0.13 meV per atom in nine of ten, but about one magnetic run in fifty ended in another state."}, "notes": ["The moments are spins alone, and a site's is that within a sphere whose radius is about 0.4 of its atom's shortest bond.", "A label such as Co1 counts that element's sites, in the structure's order.", "Moments that are too large can reverse the polarisation's sign, as they do in iron.", "r²SCAN puts the magnetic metals Cr, Fe and Co too low in energy beside many of their compounds, so one that has been made can seem unstable, most of all where that element is among its competing phases.", "In our tests r²SCAN made most magnetic metals' net moments too large, a few by over half. A weak moment can be several times too large, and even a large one may not be real."], "caution": "Some of these results are doubtful; see the notes after them.", "values": {"magnetic_order": "ferromagnetic", "kind_of_order_is_decided_in_this_method": true, "net_moment_μB_per_formula_unit": 7.83, "magnetisation_T": 0.84, "site_moments_μB": {"Co1": 2.25, "Co2": 2.22, "Pd1": 0.37, "Pd2": 0.31, "Pd3": 0.31}, "spin_polarisation_at_fermi_level_percent": -64, "list_of_orders": [{"order": "parallel spins", "energy_meV_per_magnetic_atom": 0}, {"order": "spins opposed in none of the Co1–Co1 pairs at 2.68 Å, all of the Co2–Co2 pairs at 3.72 Å and none of the Co1–Co2 pairs at 6.01 Å", "energy_meV_per_magnetic_atom": 21}, {"order": "spins opposed in none of the Co1–Co1 pairs at 2.68 Å, none of the Co2–Co2 pairs at 3.72 Å and all of the Co1–Co2 pairs at 6.01 Å", "energy_meV_per_magnetic_atom": 39}, {"order": "spins opposed in all of the Co1–Co1 pairs at 2.68 Å, all of the Co2–Co2 pairs at 3.72 Å and half of the Co1–Co2 pairs at 6.01 Å", "energy_meV_per_magnetic_atom": 154}]}, "structure": {"cell": {"a": 2.688, "c": 15.078}, "sites": [["Co", "1a", 0, 0, 0], ["Co", "2h", 0.5, 0.5, 0.377], ["Pd", "1b", 0, 0, 0.5], ["Pd", "2g", 0, 0, 0.2583], ["Pd", "2h", 0.5, 0.5, 0.1193]], "relaxed_in": "r²SCAN", "starting_structure": "a calculated one from the Alexandria database"}, "ground_state": {"method": "r²SCAN", "program": "dft", "energy_above_hull_meV_per_atom": 23}, "notes_on_the_results": {"notes": ["By their coarse meshes of k-points, the list's energies can be several meV off.", "The polarisation is averaged over about 0.1 eV, and is negative since it favours the minority spin.", "This is the lowest state found from 12 collinear starts. The list's distances and energies, per Co, are from rougher runs with fewer k-points, on the structure relaxed from parallel spins. With the two compared states relaxed and with the full k-points, the best other state lies 18.5 meV per Co higher. The list leaves out further states, from +41 up."]}}